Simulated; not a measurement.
{"formula": "RbLi3S2", "space_group": "C2/m", "property": "relaxed structure and formation energy", "method": {"name": "r²SCAN", "program": "dft", "known_error": "On compounds other than oxides and halides in our tests, it missed measured formation enthalpies by 0.06 eV per atom and volumes by 1.6% on average. Its competing phases and elements may have used any of our builds. Put on one zero, their energies agreed within 0.13 meV per atom in nine of ten, but about one magnetic run in fifty ended in another state."}, "notes": ["A learned potential took the relaxation's first steps, and DFT finished it. No distortion of lower symmetry was looked for, except any that an order of spins or orbitals brings, so the crystal may be unstable against one.", "The hull is built from a list of measured and predicted phases of these elements, in the same method. Most of those were relaxed by a learned potential and then loosely by DFT, which in a few left the potential's cell as it was.", "A label such as Li1 counts that element's sites, in the structure's order.", "The formation energy is relative to bcc Rb, bcc Li and orthorhombic S₈.", "Our list of phases has no other structure of this formula, so none was compared.", "The gap in r²SCAN is typically 20 to 30% too narrow, by our tests."], "structure": {"cell": {"a": 15.947, "b": 4.149, "c": 8.259, "beta": 114.63}, "sites": [["Rb", "4i", 0.1307, 0, 0.0456], ["Li", "4i", 0.0602, 0, 0.3915], ["Li", "4i", 0.3122, 0, 0.5442], ["Li", "4i", 0.4, 0, 0.3586], ["S", "4i", 0.1956, 0, 0.657], ["S", "4i", 0.4774, 0, 0.7312]], "relaxed_in": "r²SCAN", "before_relaxation": {"source": "a calculated one, made by putting other elements into a structure from the Materials Project or the Crystallography Open Database and relaxing it with the learned potential PET-OMat", "space_group": "C2/m", "cell": {"a": 15.899, "b": 4.172, "c": 8.411, "beta": 114.74}, "sites": [["Rb", "4i", 0.1317, 0, 0.0474], ["Li", "4i", 0.0585, 0, 0.3903], ["Li", "4i", 0.313, 0, 0.5468], ["Li", "4i", 0.4, 0, 0.36], ["S", "4i", 0.1946, 0, 0.654], ["S", "4i", 0.478, 0, 0.732]]}}, "values": {"formation_energy_eV_per_atom": -1.41, "energy_above_hull_meV_per_atom": 41, "cohesive_energy_eV_per_atom": 3.31, "band_gap_eV": 3.73, "gap_is_direct": true, "least_direct_gap_eV": 3.73, "density_g_per_cm3": 2.28, "volume_Å3_per_atom": 20.69, "magnetic_order": "none", "dimensions_of_bonding": 3, "is_polar": false, "nearest_neighbours_Å": {"Li–S": 2.28, "Rb–S": 3.43}, "neighbours": {"Rb": "7 S at 3.43 to 3.76 Å and 6 Li at 3.48 to 3.78 Å", "Li1": "3 S (2 at 2.28 and 1 at 2.35 Å) [LiS₃, with angles of 113 and 131°]", "Li2": "4 S (1 at 2.40, 1 at 2.44 and 2 at 2.63 Å) and 1 Li at 2.47 Å [LiS₄ tetrahedron, angles 99 to 124°]", "Li3": "4 S (1 at 2.36, 2 at 2.55 and 1 at 2.80 Å) and 3 Li (1 at 2.47 and 2 at 2.81 Å) [LiS₄, with angles of 92, 108, 109 and 123°]", "S1": "6 Li at 2.35 to 2.63 Å and 3 Rb (2 at 3.51 and 1 at 3.76 Å)", "S2": "5 Li (4 at 2.28 to 2.44 and 1 at 2.80 Å) and 4 Rb (2 at 3.43 and 2 at 3.65 Å)"}, "shortest_distances_of_other_pairs_Å": {"Rb–Rb": 3.92}, "lowest_mixture_of_other_formulas": [{"formula": "Li2S", "space_group": "Fm-3m", "share_of_atoms": 0.5, "formation_energy_eV_per_atom": -1.511, "structure_is_from": "the Materials Project"}, {"formula": "RbLiS", "space_group": "P4/nmm", "share_of_atoms": 0.5, "formation_energy_eV_per_atom": -1.39, "structure_is_from": "the Materials Project"}], "energy_above_that_mixture_meV_per_atom": 41}, "notes_on_the_results": {"notes": ["Through its 3 S, Li1 shares edges with 4 Li, and corners with 5 Li (Li–S–Li 88 to 131°). Through its 4 S, Li2 shares a face with 1 Li, edges with 4 Li, and corners with 8 Li (Li–S–Li 101 to 138°). Through its 4 S, Li3 shares a face with 1 Li, edges with 3 Li, and corners with 9 Li (Li–S–Li 88 to 138°). That count leaves out Rb.", "The relaxed crystal is itself among the listed phases, one from Alexandria.", "No moments survive from a start with parallel spins.", "The band gap is direct, at Γ. The valence bands are as high at a point near k = (0.48, 0.16, −0.03), to within 0.01 eV. Here k is in the reciprocal axes of the conventional cell."]}, "run_times": {"relaxation_and_ground_state": ["The learned potential PET-MAD, first guess at the structure, which DFT may not use (12 atoms): 15 s on 4 vCPUs (Intel Xeon).", "r²SCAN single point (12 atoms, 48 k-points, spin-polarised): 12 s on 4 vCPUs (Intel Xeon).", "r²SCAN single point (12 atoms, 200 k-points): 7 s on 16 vCPUs (Intel Xeon).", "r²SCAN relaxation (12 atoms, 48 k-points, 4 steps): 4 s on 16 vCPUs (AMD EPYC).", "r²SCAN single point with band energies (12 atoms, 48 k-points, bands at 85 k-points): 9 s on 16 vCPUs (Intel Xeon).", "r²SCAN single point with band energies, 2 runs (12 atoms, 48 k-points): 11 s (bands at 15 k-points) and 16 s (bands at 21 k-points) on 4 vCPUs (Intel Xeon).", "Together these used 8.9 vCPU-minutes."]}}